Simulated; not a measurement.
{"formula": "Cu2SiS3", "space_group": "Cc", "property": "point defect", "of": {"defect": "interstitial S"}, "method": {"name": "DD-RSH-CAM supercell at one k-point, with the atoms held where r²SCAN left them after a search in PBEsol, and corrected for its size", "program": "VASP 6.6.1, with our DFT code for the band gap and the permittivities, and pydefect 0.10.1 for the correction", "known_error": "This sort of defect wasn't checked systematically, but donors' levels deeper than 0.1 eV were 0.4 eV from measured ones on average, and anion vacancies' 0.2 eV."}, "notes": ["Charges from 0 to −2 were calculated, in a supercell of 48 atoms whose images lie 9.6 Å apart. There, at one mean-value k-point, away from Γ, VASP relaxed nine defect structures with PBEsol, and then, with r²SCAN, the best at each charge that the defect held. A relaxation stops, often at its first step in the second functional, once it is predicted to gain under 4 meV more in the first or 8 meV in the second, and that gain is counted. One that runs out of steps may have up to 50 meV left. The size correction (after Kumagai and Oba) uses a static permittivity of 9.0 to 10.7 by axis.", "Only its likeliest places were calculated, so a lower one may have been missed. Only the nearest neighbours are listed, so longer bonds may be left out.", "The remaining notes are on the crystal's structure and ground state.", "r²SCAN puts Cu's and Ag's filled d levels too high, so such a compound's gap is typically 0.6 to 1.1 eV too narrow, and can close."], "caution": "Some of these results are doubtful; see the notes after them.", "values": {"host_band_gap_eV": 2.95, "stable_charges": [0, -2], "further_charges_may_be_stable": true, "transition_levels": [{"charges": "0/-2", "above_valence_band_eV": 2.24, "below_conduction_band_eV": 0.71}]}, "structure": {"cell": {"a": 6.308, "b": 11.103, "c": 6.288, "beta": 108.32}, "sites": [["Cu", "4a", 0, 0.0875, 0], ["Cu", "4a", 0, 0.2549, 0.4969], ["Si", "4a", 0.0215, 0.4152, 0.0197], ["S", "4a", 0.3716, 0.4158, 0.1168], ["S", "4a", 0.3821, 0.2387, 0.6171], ["S", "4a", 0.387, 0.0758, 0.1442]], "relaxed_in": "r²SCAN", "starting_structure": "a calculated one from the Materials Project"}, "ground_state": {"method": "r²SCAN", "program": "our DFT code", "energy_above_hull_meV_per_atom": 6, "magnetic_order": "none"}, "notes_on_the_results": {"notes": ["VASP then ran DD-RSH-CAM on three of the defect's structures and on the perfect cell, with the atoms held. Those are the states that were stable in r²SCAN or might become so, and the hybrid hasn't tested any other charge. The valence-band top is the perfect cell's highest level, moved by r²SCAN's step from its k-point to the true top, and the gap of 2.9 eV is DD-RSH-CAM's by our DFT code. DD-RSH-CAM's share of exact exchange falls from 100% at short range to 13% at long range, which is the inverse of the crystal's electronic permittivity, and is half way between at 0.4 Å. In our tests DD-RSH-CAM gives Cu₂O its measured gap, but makes those of CuCl, CuBr and CuI 0.5 to 0.8 eV too wide.", "As the Fermi level rises through the gap, the defect's charge goes from 0 to −2. (0/−2) lies 2.24 eV above the valence-band top and 0.71 eV below the conduction-band bottom. It takes more than one electron at once (negative U), and there the charge −1 lies 0.35 eV higher. No positive state was found to be stable in the gap.", "Counting from the valence-band top, the study from r²SCAN's energies, in HSE06's gap of 2.5 eV, has (0/−2) at 1.85 eV. That puts (0/−2) 0.60 eV below HSE06's conduction-band bottom.", "At a charge of −2, it has 1 Si at 2.10 Å and 2 Cu at 2.24 Å, and one S atom has moved 0.8 Å away from it. At a charge of 0, it has 1 S at 2.03 Å and 1 Si at 2.10 Å, and one S atom has moved 0.8 Å away from it.", "At a charge of 0, DD-RSH-CAM leaves a force of 0.7 eV/Å, net of any in the perfect cell, on an atom, so that state might gain up to some tenths of an eV by relaxing.", "No run was made at a positive charge, since the search stops where PBEsol shows no level of the defect's own for more holes, so such a state isn't ruled out."]}, "run_times": {"this_property": ["Our DFT code, r²SCAN DFPT permittivity and Born charges with their ground state (12 atoms, 80 k-points, further k-points of its own for the field's response): 5 s on one H100 GPU.", "Our DFT code, RPA@r²SCAN dielectric matrix at one q-point with its ground state (12 atoms, 3 k-points, 872 empty bands, 150 eV screening cutoff): 25 s on 16 vCPUs (AMD EPYC).", "Our DFT code, DD-RSH-CAM single point (12 atoms, 45 k-points): 66 s on 16 vCPUs (AMD EPYC).", "Our DFT code, DD-RSH-CAM's screened stand-in single point with band energies (12 atoms, 45 k-points, bands at 4 k-points): 3.1 min on 16 vCPUs (AMD EPYC).", "Our DFT code, r²SCAN single point (12 atoms, 45 k-points): 6 s on 4 vCPUs (AMD EPYC 9R45).", "Our DFT code, HSE06 single point with band energies (12 atoms, 45 k-points, bands at 4 k-points): 86 s on 16 vCPUs (AMD EPYC).", "Our DFT code, r²SCAN single point with band energies (12 atoms, 108 k-points, bands at 4 k-points): 20 s on 4 vCPUs (AMD EPYC).", "Our DFT code, r²SCAN DFPT Γ-point phonons, permittivity and Born charges with their ground state (12 atoms, 80 k-points, further k-points of its own for the field's response): 86 s on 16 vCPUs (AMD EPYC).", "pydefect, finite-size charge corrections, 13 runs: 2 to 5 s each on 4 vCPUs (AMD EPYC), summing to 41 s.", "Its runs, timed or not, include those on the perfect crystal, and the semilocal search for the defect's structures."]}}